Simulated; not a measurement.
{"formula": "YScAl4", "space_group": "F-43m", "property": "optical response and colour of a metal", "method": {"name": "r²SCAN", "program": "dft", "known_error": "In our tests on 21 metals, its reflectance near 633 nm missed the measured one by 4 percentage points in the median, but by 19 to 28 in copper, TiN and AuAl₂, and in an earlier test by 38 in VN."}, "notes": ["The spectrum is that of independent particles, without local fields or spin–orbit coupling. The free electrons' damping isn't calculated, but taken as 0.1 eV. The transitions between bands are smeared by 0.1 eV, and their lifetimes, which would smooth peaks and dips, are left out.", "A reflectance is a flat surface's at normal incidence, and the colour is that of its mirror reflection in daylight. They and ε are means over polarisations. The film is free-standing and has that mean ε, and the sunlight is AM1.5G. The sphere is far smaller than the wavelength, and a value for a range is a mean over photon energy.", "The lowest plasmon is taken as the first energy at which ε₁ rises through zero with an ε₂ under 2, or under 5 if that zero is sharp. The strongest peak of energy loss can lie far higher. Over 8 eV ε₁ often grazes zero, so the plasmon can be many eV wide, and another zero could have counted. Its energy hasn't been tested against measurement."], "structure": {"cell": {"a": 7.712}, "sites": [["Y", "4a", 0, 0, 0], ["Sc", "4c", 0.25, 0.25, 0.25], ["Al", "16e", 0.6248, 0.6248, 0.6248]], "relaxed_in": "r²SCAN", "starting_structure": "a calculated one from the Alexandria database"}, "values": {"unscreened_plasma_energy_of_free_electrons_eV": 3.88, "lowest_plasmon_eV": 14.78, "interband_onset_eV": null, "reflectance_percent": {"450 nm": 55, "550 nm": 63, "633 nm": 63, "650 nm": 62}, "permittivity_at_633_nm": {"ε1": 1.8, "ε2": 39}, "interband_ε2": {"0.5 eV": 51, "0.75 eV": 26, "1 eV": 23, "1.25 eV": 26, "1.5 eV": 31, "2 eV": 39, "3 eV": 16, "5 eV": 8.8}, "colour_CIELAB": {"L*": 84, "a*": -1, "b*": 7, "C*": 8}, "sunlight_absorbed_by_an_opaque_piece_percent": 41, "daylight_through_a_10_nm_film_percent": 15, "absorption_of_a_small_sphere_in_water_um2_per_um3": {"400 to 700 nm": 13, "700 to 1350 nm": 3.8}, "mean_interband_ε2_from_800_to_2500_nm": 29}, "ground_state": {"method": "r²SCAN", "program": "dft", "energy_above_hull_meV_per_atom": 11, "magnetic_order": "none"}, "notes_on_the_results": {"notes": ["The mean ε₁ first rises through zero at 0.85 eV, but with an ε₂ of 26 that is too damped to count as a plasmon. The lowest zero that is sharp, or has little loss, is the plasmon at 14.78 eV.", "Up to 8 eV, the mean ε₂ of the transitions between bands has a local peak of 39 at 1.9 eV. It is already over 1 at 0.3 eV, the lowest energy that is looked at, so no onset is given. A clear window, in which it stays under 1 just above the plasmon, is looked for only where the plasmon lies under 5 eV.", "The absorption of a small sphere of it in water has no strong, clear peak between 0.5 and 5 eV, but rises to 51 μm² per μm³ by 5 eV. The sphere's plasmon needs ε₁ near −3.5 and a small ε₂."]}, "run_times": {"this_property": ["r²SCAN single point with independent-particle optics (6 atoms, 8×8×8 k-mesh, 62 bands, k·p interpolation between the k-points): 33 s on 4 vCPUs (AMD EPYC)."]}}